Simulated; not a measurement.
{"formula": "TbHg", "space_group": "Pm-3m", "property": "optical response and colour of a metal", "method": {"name": "r²SCAN", "program": "our DFT code", "known_error": "In our tests on 21 metals, its reflectance near 633 nm missed the measured one by 4 percentage points in the median, but by 19 to 28 in copper, TiN and AuAl₂, and in an earlier test by 38 in VN."}, "notes": ["The spectrum is that of independent particles, without local fields or spin–orbit coupling. The free electrons' damping isn't calculated, but taken as 0.1 eV. The transitions between bands are smeared by 0.1 eV, and their lifetimes, which would smooth peaks and dips, are left out.", "A reflectance is a flat surface's at normal incidence, and the colour is that of its mirror reflection in daylight. They and ε are means over polarisations. The film is free-standing and has that mean ε, and the sunlight is AM1.5G. The sphere is far smaller than the wavelength, and a value for a range is a mean over photon energy. The dip is the lowest clear local minimum from 390 to 750 nm, and its place is only rough.", "The 4f electrons of Tb are held in the core, so every transition from or to them is missing.", "The lowest plasmon is taken as the first energy at which ε₁ rises through zero with an ε₂ under 2, or under 5 if that zero is sharp. The strongest peak of energy loss can lie far higher.", "The remaining notes are on the crystal's structure and ground state.", "Tb is calculated as trivalent, with its 4f electrons held in the core, so their moment and levels are left out. Its PAW file is pslibrary's, regenerated with an added f projector that was set by agreement with VASP.", "The ground state's values with spin–orbit coupling are our DFT code's without it, plus the changes that VASP finds in r²SCAN, since our DFT code can't add it with our PAW files that hold 4f electrons in the core."], "values": {"unscreened_plasma_energy_of_free_electrons_eV": 4.61, "lowest_plasmon_eV": 7.31, "interband_onset_eV": null, "reflectance_percent": {"450 nm": 52, "550 nm": 49, "633 nm": 48, "650 nm": 48}, "permittivity_at_633_nm": {"ε1": 2.1, "ε2": 16}, "dip_in_reflectance": {"wavelength_nm": 630, "reflectance_percent": 48}, "interband_ε2": {"0.5 eV": 21, "0.75 eV": 15, "1 eV": 16, "1.25 eV": 22, "1.5 eV": 19, "2 eV": 16, "3 eV": 13, "5 eV": 6.0}, "colour_CIELAB": {"L*": 75, "a*": 1, "b*": -3, "C*": 3}, "sunlight_absorbed_by_an_opaque_piece_percent": 46, "daylight_through_a_10_nm_film_percent": 27, "absorption_of_a_small_sphere_in_water_um2_per_um3": {"400 to 700 nm": 16, "700 to 1350 nm": 7.0}, "mean_interband_ε2_from_800_to_2500_nm": 18}, "structure": {"cell": {"a": 3.707}, "sites": [["Tb", "1a", 0, 0, 0], ["Hg", "1b", 0.5, 0.5, 0.5]], "relaxed_in": "r²SCAN", "starting_structure": "a measured one from the Crystallography Open Database"}, "ground_state": {"method": "r²SCAN", "program": "our DFT code", "energy_above_hull_meV_per_atom": 0, "magnetic_order_without_4f_moments": "none"}, "notes_on_the_results": {"notes": ["The mean ε₁ first rises through zero at 1.02 eV, but with an ε₂ of 19 that is too damped to count as a plasmon. The lowest zero that is sharp, or has little loss, is the plasmon at 7.31 eV.", "Up to 8 eV, the mean ε₂ of the transitions between bands has local peaks of 22 at 1.3 eV and 7.1 at 6.0 eV. It is already over 1 at 0.3 eV, the lowest energy that is looked at, so no onset is given. A clear window, in which it stays under 1 just above the plasmon, is looked for only where the plasmon lies under 5 eV.", "Between 0.5 and 5 eV, a small sphere of it in water absorbs with its most prominent peak at 4.36 eV, where its cross-section for each volume is 93 μm² per μm³ and ε is −2.3 + 4.7i. The sphere's plasmon needs ε₁ near −3.5 and a small ε₂."]}, "run_times": {"this_property": ["Our DFT code, r²SCAN single point with independent-particle optics (2 atoms, 1,372 k-points, 20 empty bands): 10 s on 4 vCPUs (AMD EPYC)."]}}